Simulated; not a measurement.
{"formula": "Sc3PdGa", "space_group": "Cmcm", "property": "orbital make-up of the electronic states", "method": {"name": "r²SCAN, with Löwdin's projections of the states", "program": "our DFT code", "known_error": "In our tests on 61 crystals, our DFT code and VASP agreed within 0.05 eV on a centre and 1 point on a share nine times in ten, but another choice of orbitals often changes a share by 10 to 60% of itself, and typically moves a centre by 0.1 eV, or by 0.3 for an early metal's d and 0.7 for a metal's p."}, "notes": ["Our DFT code projects the states on free atoms' orbitals, made orthogonal by Löwdin's method, and our own script averages over energy, so counts and shares are approximate.", "A shell's centre is the mean energy of the middle 80% of its filled states, over all its element's atoms, and its marks are the means around their 10% and 90% points. Its count includes its share of the bonds, so a formally empty shell has one too.", "Energies are from the Fermi level, and states are counted down to −12 eV, or −17 for Sc 3d, Ga 4s and Ga 4p. A shell may have gaps between its marks, so its centre is a mean and needn't be a level. Weight in a distant band can pull a mark far out, and the centre too.", "Densities of states are of both spins, and are converged to about 5%, except beside narrow peaks and in dips. Those at the Fermi level are averaged over about 0.1 eV, so beside a steep edge they take in its tail.", "The rest of the states lies in shells that aren't named, such as most elements' outer s, or in no orbital, as between the atoms. Most metals' empty p shells aren't projected on, so their neighbours' counts and shares take in part of that weight.", "The d shell of Sc is wide enough to take in part of the neighbours' states, so its weight in the filled states and at the Fermi level can be too high.", "The remaining notes are on the crystal's structure and ground state.", "r²SCAN can give a metal moments that are too large, or that the real one lacks, and can choose the wrong order."], "values": {"filled_shells": {"Sc 3d": {"electrons_per_atom": 1.8, "centre_eV": -1.68, "lower_mark_eV": -4.3, "upper_mark_eV": -0.3}, "Pd 4d": {"electrons_per_atom": 9.3, "centre_eV": -3.56, "lower_mark_eV": -4.0, "upper_mark_eV": -2.5}, "Ga 4s": {"electrons_per_atom": 1.3, "centre_eV": -6.56, "lower_mark_eV": -7.6, "upper_mark_eV": -2.5}, "Ga 4p": {"electrons_per_atom": 2.8, "centre_eV": -2.31, "lower_mark_eV": -4.4, "upper_mark_eV": -0.6}}, "states_at_the_fermi_level_per_eV_per_atom": 0.54, "mean_states_per_eV_per_atom_in_ranges_from_the_fermi_level": {"−1.5 to 0 eV": 0.69, "−0.3 to 0 eV": 0.5, "0 to 0.3 eV": 0.61, "0 to 1.5 eV": 1.09}, "shares_at_the_fermi_level_percent": {"Sc 3d": 62, "Ga 4p": 15, "Pd 4d": 10, "Ga 4s": 1, "the rest": 13}, "states_at_the_fermi_level_per_eV_per_atom_of_its_element": {"Sc 3d": 0.56, "Pd 4d": 0.27, "Ga 4s": 0.016, "Ga 4p": 0.4}}, "structure": {"cell": {"a": 4.729, "b": 17.65, "c": 4.714}, "sites": [["Sc", "4c", 0, 0.0621, 0.25], ["Sc", "4c", 0, 0.2497, 0.25], ["Sc", "4c", 0, 0.4364, 0.25], ["Pd", "4c", 0, 0.6565, 0.25], ["Ga", "4c", 0, 0.8459, 0.25]], "relaxed_in": "r²SCAN", "starting_structure": "a calculated one from the Alexandria database"}, "ground_state": {"method": "r²SCAN", "program": "our DFT code", "energy_above_hull_meV_per_atom": 86, "magnetic_order": "antiferromagnetic"}, "notes_on_the_results": {"notes": ["Within 1.5 eV of the Fermi level the density of states, per eV and atom and averaged over about 0.1 eV, is highest (1.60) at +0.60 eV. Within 1.5 eV of the Fermi level it is lowest (0.48) at −0.10 eV."]}, "run_times": {"this_property": ["Our DFT code, r²SCAN single point with density of states (20 atoms, 192 k-points, 784-point k-mesh for the density of states, spin-polarised): 4.7 min on 16 vCPUs (Intel Xeon)."]}}